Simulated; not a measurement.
{"formula": "Cd2PtI8", "space_group": "C2/m", "property": "Bader charges", "method": {"name": "r²SCAN+rVV10, with Bader's analysis of the density", "program": "our DFT code", "known_error": "In our tests on over 100 crystals, our DFT code's and VASP's mean charges of an element differed by 0.01 e in the median, and by about 0.3 e at most, in perchlorates, where our DFT code's match a calculation with all the electrons."}, "notes": ["Sites are numbered by element in the order of the structure's list, and are given only where an element's atoms differ by 0.05 e or more.", "A Bader charge is not an oxidation state: in a salt it's usually smaller, and in an alloy it also counts how the atoms share the space.", "Our own script averages the atoms' charges, and gives any maximum of the density on a bond between two like atoms of a non-metal or metalloid to those atoms.", "The values leave out spin–orbit coupling.", "The remaining notes are on the crystal's structure and ground state.", "In our tests on compounds of Rh, Ir, Pd, Pt or Au with oxygen or a halogen, the gap in r²SCAN+rVV10 was typically 30 to 50% narrower than HSE06's, which may itself be too wide.", "With spin–orbit coupling a gap in r²SCAN+rVV10 is usually too narrow, so it needn't be nearer the real one than the gap without."], "values": {"mean_charges_e": {"Cd": 0.82, "Pt": 0.1, "I": -0.22}, "charges_of_unlike_sites_e": {"I1": -0.13, "I2": -0.43, "I3": -0.16}, "mean_basin_volumes_Å3": {"Cd": 21.6, "Pt": 18.9, "I": 44.6}}, "structure": {"cell": {"a": 14.747, "b": 7.974, "c": 7.19, "beta": 93.23}, "sites": [["Cd", "4i", 0.1574, 0, 0.4704], ["Pt", "2a", 0, 0, 0], ["I", "4i", 0.1656, 0, 0.8602], ["I", "4i", 0.3359, 0, 0.3848], ["I", "8j", 0.0604, 0.241, 0.2412]], "relaxed_in": "r²SCAN+rVV10", "starting_structure": "a calculated one from the Alexandria database"}, "ground_state": {"method": "r²SCAN+rVV10", "program": "our DFT code", "energy_above_hull_meV_per_atom": 48, "magnetic_order": "none"}, "run_times": {"this_property": ["Our DFT code, r²SCAN+rVV10 single point with Bader charges (11 atoms, 90 k-points): 8 s on 16 vCPUs (AMD EPYC)."]}}